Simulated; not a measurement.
{"formula": "V4Rh5Sb5", "space_group": "I-4", "property": "orbital make-up of the electronic states", "method": {"name": "r²SCAN, with Löwdin's projections of the states", "program": "our DFT code", "known_error": "In our tests on 61 crystals, our DFT code and VASP agreed within 0.05 eV on a centre and 1 point on a share nine times in ten, but another choice of orbitals often changes a share by 10 to 60% of itself, and typically moves a centre by 0.1 eV, or by 0.3 for an early metal's d and 0.7 for a metal's p."}, "notes": ["Our DFT code projects the states on free atoms' orbitals, made orthogonal by Löwdin's method, and our own script averages over energy, so counts and shares are approximate.", "A shell's centre is the mean energy of the middle 80% of its filled states, over all its element's atoms, and its marks are the means around their 10% and 90% points. Its count includes its share of the bonds, so a formally empty shell has one too.", "Energies are from the valence-band top, and states are counted down to −12 eV, or −17 for V 3d, Sb 5s and Sb 5p. A shell may have gaps between its marks, so its centre is a mean and needn't be a level. Weight in a distant band can pull a mark far out, and the centre too.", "The shares of the highest filled and the lowest empty state are means over any states that are degenerate with them. Those within 0.3 eV can differ, since a flatter band nearby can outweigh that state.", "The rest of the states lies in shells that aren't named, such as most elements' outer s, or in no orbital, as between the atoms. Most metals' empty p shells aren't projected on, so their neighbours' counts and shares take in part of that weight.", "These states are calculated without spin–orbit coupling, which would split Sb 5p."], "caution": "The crystal's structure or ground state is in some doubt; see the notes after the results.", "structure": {"cell": {"a": 9.46, "c": 6.021}, "sites": [["V", "8g", 0.0984, 0.2001, 0.2566], ["Rh", "2a", 0, 0, 0], ["Rh", "8g", 0.1078, 0.7155, 0.4729], ["Sb", "2c", 0, 0.5, 0.25], ["Sb", "8g", 0.0868, 0.2163, 0.7618]], "relaxed_in": "r²SCAN", "starting_structure": "a calculated one from the Open Quantum Materials Database"}, "values": {"filled_shells": {"V 3d": {"electrons_per_atom": 3.8, "centre_eV": -1.59, "lower_mark_eV": -4.2, "upper_mark_eV": -0.3}, "Rh 4d": {"electrons_per_atom": 8.4, "centre_eV": -3.06, "lower_mark_eV": -4.7, "upper_mark_eV": -1.4}, "Sb 5s": {"electrons_per_atom": 1.6, "centre_eV": -9.81, "lower_mark_eV": -10.6, "upper_mark_eV": -5.5}, "Sb 5p": {"electrons_per_atom": 3.5, "centre_eV": -3.29, "lower_mark_eV": -5.3, "upper_mark_eV": -0.6}}, "shares_within_0.3_eV_of_the_valence_band_top_percent": {"V 3d": 53, "Sb 5p": 21, "Rh 4d": 20, "Sb 5s": 1, "the rest": 5}, "shares_within_0.3_eV_of_the_conduction_band_bottom_percent": {"V 3d": 85, "Rh 4d": 7, "Sb 5p": 4, "Sb 5s": 1, "the rest": 2}, "shares_of_the_highest_filled_state_percent": {"V 3d": 54, "Rh 4d": 21, "Sb 5p": 19, "the rest": 6}, "shares_of_the_lowest_empty_state_percent": {"V 3d": 92, "Rh 4d": 3, "Sb 5p": 2, "Sb 5s": 2, "the rest": 2}}, "ground_state": {"method": "r²SCAN", "program": "our DFT code", "energy_above_hull_meV_per_atom": 0, "magnetic_order": "none"}, "notes_on_the_results": {"notes": ["The remaining notes are on the crystal's structure and ground state.", "Without spin–orbit coupling, a narrow gap in r²SCAN of a compound of Sb, Te, Hg or Tl can be too wide as well as too narrow."]}, "run_times": {"this_property": ["Our DFT code, r²SCAN single point with density of states (14 atoms, 6×6×6 k-mesh, 11×11×11 k-mesh for the density of states): 2.5 min on 16 vCPUs (Intel Xeon)."]}}